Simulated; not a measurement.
{"formula": "La6Ge2SbTe3", "space_group": "C2/m", "property": "electric field gradients and quadrupole couplings", "method": {"name": "r²SCAN+rVV10", "program": "dft", "known_error": "In our tests on 74 crystals, 83 quadrupole couplings of various elements lay typically 10% from the measured ones, and within 25% four times in five, though small ones can be far off."}, "notes": ["The gradients are for atoms at rest. Vzz is the tensor's principal value of largest size. A coupling is the size of eQVzz/h, for the isotope's tabulated quadrupole moment Q (Stone, IAEA, INDC(NDS)-0833, 2021). A site's number counts its element's sites in the structure's order.", "Spin–orbit coupling is left out, which can move the gradients at and beside Sb and Te. In our tests it moved some heavy elements' by next to nothing, and Bi's in Bi₂Se₃ by over half."], "caution": "Some of these results are doubtful; see the notes after them.", "structure": {"cell": {"a": 19.842, "b": 4.516, "c": 9.146, "beta": 103.83}, "sites": [["La", "4i", 0.1669, 0, 0.1038], ["La", "4i", 0.1727, 0, 0.5693], ["La", "4i", 0.4914, 0, 0.75], ["Ge", "4i", 0.3329, 0, 0.6665], ["Sb", "2a", 0, 0, 0], ["Te", "2c", 0, 0, 0.5], ["Te", "4i", 0.3361, 0, 0.1667]], "relaxed_in": "r²SCAN+rVV10", "starting_structure": "a calculated one from the Alexandria database"}, "values": {"sites": {"La1": {"Vzz_1e21_V_per_m2": 1.2, "asymmetry": 0.45, "isotope": "139La", "quadrupole_coupling_size_MHz": 5.98, "highest_NQR_line_MHz": 1.25}, "La2": {"Vzz_1e21_V_per_m2": 0.94, "asymmetry": 0.35, "isotope": "139La", "quadrupole_coupling_size_MHz": 4.67, "highest_NQR_line_MHz": 0.989}, "La3": {"Vzz_1e21_V_per_m2": -1.49, "asymmetry": 0.08, "isotope": "139La", "quadrupole_coupling_size_MHz": 7.44, "highest_NQR_line_MHz": 1.59}, "Ge": {"Vzz_1e21_V_per_m2": 1.1, "asymmetry": 0.04, "isotope": "73Ge", "quadrupole_coupling_size_MHz": 5.22, "highest_NQR_line_MHz": 0.87}, "Sb": {"Vzz_1e21_V_per_m2": 2.29, "asymmetry": 0.29, "Vzz_axis": "at 57° to its shortest bond (to La)", "isotope": "121Sb", "quadrupole_coupling_size_MHz": 30.0, "highest_NQR_line_MHz": 8.87}, "Te1": {"Vzz_1e21_V_per_m2": -1.34, "asymmetry": 0.72}, "Te2": {"Vzz_1e21_V_per_m2": -1.41, "asymmetry": 0.03}}}, "ground_state": {"method": "r²SCAN+rVV10", "program": "dft", "energy_above_hull_meV_per_atom": 0, "magnetic_order": "none"}, "notes_on_the_results": {"notes": ["By Löwdin's projections, Sb's p orbital along the axis of Vzz holds 1.31 electrons, and the two across it 1.29 each on average. These counts move charge from anions to cations, so they compare only between sites with like neighbours, and to about 0.03 electron. In our tests an imbalance of under 0.2 electron followed the gradient poorly.", "At La1, La2, La3, Ge, Te1 and Te2, a coarser mesh of k-points may change the gradient by up to a quarter, or by 0.04 × 10²¹ V/m² where it is small."]}, "run_times": {"this_property": ["r²SCAN+rVV10 single point with electric field gradients, 2 runs (12 atoms): 20 s (240 k-points) and 31 s (525 k-points) on 16 vCPUs (AMD EPYC).", "r²SCAN+rVV10 single point (12 atoms, 240 k-points): 37 s on 16 vCPUs (AMD EPYC).", "Together these used 23 vCPU-minutes."]}}